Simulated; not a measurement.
{"material": "perovskite SrZrO₃ with 2 La for Sr and 1 Sr vacancy in 8 formula units, in the lowest arrangement found, stress-free", "wanted": "its permittivity, soft modes and gap, as a capacitor's dielectric", "series": ["perovskite SrMO₃ with 2 La for Sr and 1 Sr vacancy in 8 formula units, in the lowest arrangement found, stress-free: M changes", "perovskite AZrO₃ with 2 La for A and 1 A vacancy in 8 formula units, in the lowest arrangement found, stress-free: A changes", "perovskite SrZrO₃ with 2 M for Sr and 1 Sr vacancy in 8 formula units, in the lowest arrangement found, stress-free: M changes"], "method": "Plane-wave PAW DFT in VASP 6.6.1 (a patched build, r10), at 0 K and without spin, in a neutral periodic cell, Sr₅La₂Zr₈O₂₄. It has a cutoff of 600 eV, mostly the GW potentials, a correction for Pulay stress, and 8 k-points, moved a quarter of a step off Γ. The learned potential PET-MAD relaxed all 6 distinct arrangements of the added and missing atoms. It then searched for distortions from 190 shaken starts, and PBEsol relaxed its lowest 6 minima and went on from the lowest. The arrangements had two searches, of which the second and longer favoured symmetric ones, and replaced the first only if PBEsol put it 3 meV per formula unit lower. As the cell repeats, its added La atoms form endless rows of sites under 4 Å apart. Each functional relaxed the atoms and the lattice itself, and went on downhill wherever a vibration at Γ was unstable, alone or with a strain, whose stiffness was taken from the learned potential. So only distortions with this cell's period were tried. Force constants are by central differences: along all 114 directions in PBEsol, and along the soft and polar ones (21 in r²SCAN+rVV10 and 20 in the LDA) in the others, with PBEsol's between the rest. Optical permittivities and Born charges are by perturbation theory, which VASP doesn't have for meta-GGAs. So each permittivity that is labelled r²SCAN+rVV10 has that functional's structure and forces, but PBEsol's optical part and Born charges on that structure. For fields of 1 MV/cm, the atoms are relaxed at fixed strain under the field's forces on their zero-field Born charges, with the symmetry that the field leaves. Gaps are on a finer mesh through Γ. A hybrid's is for the r²SCAN+rVV10 structure, as PBEsol's gap there plus the hybrid's change from it on a coarse mesh. The dielectric-dependent hybrid is PBE0 with its share of exact exchange set to 1 over PBEsol's mean optical permittivity there.", "definitions": "Permittivities are relative and at fixed strain, for one domain with classical ions at 0 K, and have no part from moving walls, hopping defects or carriers. a, b and c are the conventional axes of the ideal perovskite structure, as this cell deforms them. Where it shears them, values along a, b and c are along the three perpendicular directions that lie nearest to them. A mean is a third of the trace. A numerical range is for every force constant being 0.1 eV/Å² stiffer or softer, and a permittivity is given as over a value where a direction that carries a dipole is too flat to resolve. The permittivity between two fields is the change in electric displacement over the change in field, each applied to the relaxed cell. An axis's soft mode is the lowest transverse vibration that gives at least a tenth of the ions' permittivity along it, or else the one that gives most. Where several give about a tenth, a slight change in the forces can change which that is. A negative frequency is an imaginary one. A polar distortion is one that allows a polarisation which the ions on their ideal sites wouldn't, and may be only a dopant's off-centring. Shifts are from the nearest ideal sites, less the anions' mean shift. Their polarisation has no part from the electrons, and includes that of the atoms that move around a dopant or vacancy, which isn't ferroelectricity. Space groups hold within 0.012 Å, and coordinations are Hoppe's effective ones. A cell's framework is the bonds of the cations on Zr's sites, up to 1.3 times each one's mean length. The cell counts as its phase while it keeps most of the ideal framework's bonds, gains few others, and keeps roughly its shape, so it may be tilted, distorted, or rebuilt around a dopant.", "known_errors": ["Against measurements, where the first method is judged by marks that were set beforehand. In these checks alone, a cell with any polar distortion counts as having a 1/ε of 0, since none of the measured crystals is ferroelectric.", "1/ε of zirconates, hafnates, scandates and like perovskites at room temperature, in r²SCAN+rVV10, PBEsol and the LDA: 22 values are off by a mean 10%, 13% and 11%, or with signs −2.5%, −8% and −2.3% (mark 20%). That passes.", "1/ε between undoped oxides or their axes, in r²SCAN+rVV10, PBEsol and the LDA: 20 changes are off by 23%, 24% and 26% of their mean size (mark 50%); the sign is right in 20, 20 and 20 of 20 (mark 80%). That passes. Scored again afterwards, with each polar cell's own permittivity: 20 changes are off by 24%, 26% and 26% of their mean size; the sign is right in 20, 19 and 20 of 20.", "1/ε with doping or alloying, in rutile, perovskites and MgO, where Al in rutile has only a sign, in r²SCAN+rVV10, PBEsol and the LDA: 7 changes are off by 132%, 122% and 136% of their mean size (mark 50%); the sign is right in 8, 5 and 7 of 10 (mark 80%). That misses. Scored again afterwards, with each polar cell's own permittivity: 7 changes are off by 62%, 72% and 63% of their mean size; the sign is right in 8, 6 and 7 of 10.", "The permittivity in a field has no check against measurements for such oxides.", "Undoped oxides' soft modes at room temperature, in r²SCAN+rVV10, PBEsol and the LDA: 11 values are off by a mean 17%, 27% and 15%, or with signs −14%, −27% and −9% (mark 15%). That misses.", "Undoped oxides' lattice constants at room temperature, in r²SCAN+rVV10, PBEsol and the LDA: 12 values are off by a mean 0.2%, 0.3% and 1.2%, or with signs −0.2%, −0.3% and −1.2% (mark 0.5%). That passes.", "Undoped oxides' optical permittivity, which for the first method is PBEsol's on its structure, in r²SCAN+rVV10, PBEsol and the LDA: 7 values are off by a mean 15%, 16% and 15%, or with signs 15%, 16% and 15% (mark 10%). That misses.", "Undoped oxides' gaps, mostly optical ones, in HSE06, the dielectric-dependent hybrid, r²SCAN+rVV10, PBEsol and the LDA: 18 values are off by a mean 8%, 6%, 29%, 42% and 40%, or with signs −2.6%, 3.0%, −29%, −42% and −40% (mark 10%); 11 changes are off by 38%, 20%, 38%, 48% and 43% of their mean size (mark 50%); the sign is right in 10, 11, 10, 9 and 10 of 11 (mark 80%). That passes.", "A ferroelectric cell's permittivity is that of one frozen domain. So a dopant or strain that makes it more polar can lower it here, and yet raise it at room temperature, by bringing the Curie point nearer. No such permittivity has a check against measurements.", "A finer k-mesh moved a soft mode's force constant by up to 0.1 eV/Å² in rutile, anatase and SrTiO₃, which is about 3% of a permittivity of 100, and 30% of one of 1,000. Equivalent axes can differ by as much. Four cases were repeated whole on finer meshes, which moved their gaps by under 1%.", "In the first 63 repeats in Quantum ESPRESSO, with other potentials, PBEsol's 1/ε differed by a median 3%. Soft crystals differed more: KTaO₃'s permittivity was about 330 here and 2,500 there, and BaO's 109 and 75.", "A doped cell is one arrangement, and not an average over them. So the arrangement, and the cell's shape, can decide the sign of a change, and of a trend with the share.", "The learned potential slightly favours polar forms. Of the first 135 cells that were searched again from another seed, two ended lower, by 1 and 4 meV per formula unit. "], "doubts": ["Some of these results are doubtful; see the notes after them."], "static_permittivity_along_a_b_c": {"r²SCAN+rVV10": [28.7, 33.6, 35.5], "LDA": [26.8, 33.1, 35.0]}, "mean_static_permittivity": {"r²SCAN+rVV10": 32.6, "LDA": 31.6}, "optical_permittivity_along_a_b_c": {"LDA": [4.74, 4.72, 4.71]}, "soft_mode_along_a_b_c_per_cm": {"r²SCAN+rVV10": [230, 225, 229], "LDA": [231, 87, 233]}, "its_share_of_the_ions'_permittivity": {"r²SCAN+rVV10": [0.1, 0.18, 0.15], "LDA": [0.1, 0.1]}, "gap_eV": {"r²SCAN+rVV10": 4.32, "LDA": 3.78, "HSE06": 5.4, "dielectric-dependent hybrid": 5.79}, "dielectric-dependent_hybrid's_share_of_exact_exchange": 0.211, "space_group": {"r²SCAN+rVV10": "Pm, with a polar distortion", "PBEsol": "Pm, with a polar distortion", "LDA": "Pm, with a polar distortion"}, "a_b_c_A": {"r²SCAN+rVV10": [4.11, 4.082, 4.081], "LDA": [4.068, 4.038, 4.037]}, "angles_deg": {"r²SCAN+rVV10": [90.0, 90.4, 90.0], "LDA": [90.0, 90.6, 90.0]}, "volume_per_formula_unit_A3": {"r²SCAN+rVV10": 68.45, "LDA": 66.31}, "mean_polar_shift_of_Zr_along_a_b_c_A": {"r²SCAN+rVV10": [0.013, 0.0, -0.011], "LDA": [0.015, 0.0, -0.013]}, "polarisation_of_the_ions'_shifts_by_formal_charges_uC_per_cm2": {"r²SCAN+rVV10": 3.8, "LDA": 4.6}, "mean_angle_at_the_anions_that_join_octahedra_deg": {"r²SCAN+rVV10": 155.1, "LDA": 154.1}, "what_explains_them_in_r²SCAN+rVV10": {"by_element": {"La": {"mean_bond_A": 2.588, "shortest_bond_A": 2.434, "coordination": 8.2, "largest_shift_A": 0.24}, "Sr": {"mean_bond_A": 2.659, "shortest_bond_A": 2.474, "coordination": 7.7, "largest_shift_A": 0.22}, "Zr": {"mean_bond_A": 2.094, "shortest_bond_A": 2.043, "coordination": 6.0, "largest_shift_A": 0.07}, "O": {"largest_shift_A": 0.58}}, "framework's_bonds": {"ideal": 48, "lost": 0, "new": 0}, "valence_edge": {"over_the_mean_potential_at_the_oxygen_cores_eV": 121.56, "elements'_shares": {"O": 0.96}}, "conduction_edge": {"over_the_mean_potential_at_the_oxygen_cores_eV": 125.89, "elements'_shares": {"Zr": 0.79, "La": 0.07, "O": 0.07, "Sr": 0.06}}}, "changes": {"from": "perovskite SrZrO₃, stress-free", "1000 over the mean static permittivity": {"r²SCAN+rVV10": 1.6, "LDA": 1.1, "methods_agree_on_the_sign": "yes"}, "the permittivity between fields of ±1 MV/cm along the most polarisable axis": {"r²SCAN+rVV10": -0.6, "LDA": -0.1, "methods_agree_on_the_sign": "too close to tell"}, "the gap, in eV": {"r²SCAN+rVV10": 0.02, "LDA": -0.02, "HSE06": 0.05, "dielectric-dependent hybrid": 0.02, "methods_agree_on_the_sign": "too close to tell"}}, "r²SCAN+rVV10_structure": {"cell_A": [[8.22, 0.0, -0.032], [0.0, 8.163, 0.0], [-0.032, 0.0, 8.161]], "fractional_positions": {"La": "0.9819 0.0000 0.9989; 0.0232 0.5000 0.9851", "Sr": "0.9875 0.0000 0.5188; 0.0142 0.5000 0.4819; 0.4879 0.0000 0.0209; 0.5069 0.5000 0.9921; 0.5199 0.5000 0.4840", "Zr": "0.2529 0.2474 0.2549; 0.2552 0.2476 0.7451; 0.2529 0.7526 0.2549; 0.2552 0.7524 0.7451; 0.7497 0.2473 0.2511; 0.7443 0.2489 0.7473; 0.7497 0.7527 0.2511; 0.7443 0.7511 0.7473", "O": "0.2737 0.2982 0.0003; 0.0007 0.2903 0.2017; 0.2134 0.0000 0.1950; 0.1942 0.2241 0.5006; 0.9993 0.2227 0.7985; 0.2659 0.0000 0.8032; 0.2737 0.7018 0.0003; 0.0007 0.7097 0.2017; 0.2746 0.5000 0.2975; 0.1942 0.7759 0.5006; 0.9993 0.7773 0.7985; 0.1975 0.5000 0.7277; 0.7213 0.2000 0.9996; 0.5005 0.2270 0.2649; 0.8171 0.0000 0.2676; 0.7863 0.2914 0.5003; 0.4989 0.3019 0.7282; 0.7510 0.0000 0.7192; 0.7213 0.8000 0.9996; 0.5005 0.7730 0.2649; 0.7200 0.5000 0.2168; 0.7863 0.7086 0.5003; 0.4989 0.6981 0.7282; 0.7849 0.5000 0.8062"}}, "notes_on_the_results": {"doubts": ["In r²SCAN+rVV10, PBEsol and the LDA the cell is polar, so its permittivity may be a frozen ferroelectric's, and far from that at room temperature."]}, "run_times": ["a search with the learned potential PET-MAD (39 atoms): 225 s on 16 vCPUs (AMD EPYC).", "a search with the learned potential PET-MAD (39 atoms): 273 s on 32 vCPUs (AMD EPYC).", "PBEsol relaxation in VASP, 7 runs (39 atoms): 247 to 530 s each on 32 vCPUs (AMD EPYC, Intel Xeon).", "PBEsol forces on displaced atoms in VASP, 8 runs (39 atoms): 1,400 to 2,346 s each on 32 vCPUs (AMD EPYC).", "r²SCAN+rVV10 relaxation in VASP (39 atoms): 1,754 s on 32 vCPUs (AMD EPYC).", "PBEsol permittivity and Born charges by perturbation theory in VASP, 2 runs (39 atoms): 1,247 to 2,034 s each on 32 vCPUs (AMD EPYC).", "r²SCAN+rVV10 forces on displaced atoms in VASP, 6 runs (39 atoms): 750 to 1,969 s each on 32 vCPUs (AMD EPYC, Intel Xeon).", "r²SCAN+rVV10 relaxation under constant forces in VASP, 2 runs (39 atoms): 1,375 to 1,462 s each on 32 vCPUs (AMD EPYC).", "r²SCAN+rVV10 levels on a fine mesh in VASP (39 atoms): 804 s on 32 vCPUs (AMD EPYC).", "PBEsol relaxation under constant forces in VASP, 2 runs (39 atoms): 342 to 562 s each on 32 vCPUs (AMD EPYC).", "PBEsol levels on a fine mesh in VASP, 2 runs (39 atoms): 558 to 582 s each on 32 vCPUs (AMD EPYC, Intel Xeon).", "LDA relaxation in VASP (39 atoms): 447 s on 32 vCPUs (Intel Xeon).", "LDA forces on displaced atoms in VASP, 4 runs (39 atoms): 210 to 1,193 s each on 32 vCPUs (AMD EPYC).", "LDA permittivity and Born charges by perturbation theory in VASP (39 atoms): 2,017 s on 32 vCPUs (AMD EPYC).", "LDA relaxation under constant forces in VASP, 2 runs (39 atoms): 253 to 420 s each on 32 vCPUs (AMD EPYC, Intel Xeon).", "LDA levels on a fine mesh in VASP (39 atoms): 628 s on 32 vCPUs (AMD EPYC).", "HSE06 single point in VASP (39 atoms): 1,409 s on 32 vCPUs (AMD EPYC).", "dielectric-dependent hybrid single point in VASP (39 atoms): 920 s on 32 vCPUs (AMD EPYC)."]}